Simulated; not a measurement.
{"series": "Permittivity and gap: perovskite SrTiO₃ with n times 1 Ba for Sr, with its cations in a quasi-random order, as a (001) film clamped to the lattice of LaNiO₃", "what_changes": "the share", "about": "These values are gathered from the members' own records, and the series may have further members that aren't given here. A pair of members is compared in the methods that have both. The methods disagree on it if two put it in opposite orders, each by more than any stated margin, and it's otherwise too close to tell if one is within that margin. Signs are counted likewise. A percentage is null where the mean size is within the margin. Agreement between methods doesn't show that they're right.", "quantities": [{"quantity": "1000 over the static permittivity normal to the film", "methods_and_checks": [{"for": ["n = 0"], "about": "DFT in VASP at 0 K, in small ordered cells, from structures that the learned potential PET-MAD proposed. Each functional has its own relaxations. A ferroelectric cell's permittivity is that of one frozen domain. So a dopant or strain that makes it more polar can lower it here, and yet raise it at room temperature, by bringing the Curie point nearer. No such permittivity has a check against measurements. Of the checks against measurements that bear on such cells, r²SCAN+rVV10 passed 2 and missed 3, as the members' records say. Undoped SrTiO₃ is slightly ferroelectric here in r²SCAN+rVV10 and PBEsol, but not in the LDA, so a change that undoes this can raise its permittivity. The real crystal isn't polar even when cold, because of its ions' quantum motion, which is left out here."}, {"for": ["n = 1 in 4 formula units, Sr₃BaTi₄O₁₂", "n = 4 in 8 formula units, Sr₄Ba₄Ti₈O₂₄"], "about": "DFT in VASP at 0 K, in small ordered cells, from structures that the learned potential PET-MAD proposed. Each functional has its own relaxations. A ferroelectric cell's permittivity is that of one frozen domain. So a dopant or strain that makes it more polar can lower it here, and yet raise it at room temperature, by bringing the Curie point nearer. No such permittivity has a check against measurements. Of the checks against measurements that bear on such cells, r²SCAN+rVV10 passed 2 and missed 4, as the members' records say. It missed the check of changes with doping and alloying. A doped cell is one arrangement in one shape of cell, either of which can decide the sign of a change. Undoped SrTiO₃ is slightly ferroelectric here in r²SCAN+rVV10 and PBEsol, but not in the LDA, so a change that undoes this can raise its permittivity. The real crystal isn't polar even when cold, because of its ions' quantum motion, which is left out here."}], "members": [{"member": "n = 0", "note": "By formal charges, its ions' shifts give a polarisation in µC/cm² of 17.2 in r²SCAN+rVV10, 18.5 in PBEsol and 14.1 in the LDA. Its own record lists a doubt.", "r²SCAN+rVV10": 20.7, "PBEsol": 22.7, "LDA": 15.5}, {"member": "n = 1 in 4 formula units, Sr₃BaTi₄O₁₂", "note": "By formal charges, its ions' shifts give a polarisation in µC/cm² of 27.4 in r²SCAN+rVV10, 27.8 in PBEsol and 22.8 in the LDA. Its own record lists a doubt.", "r²SCAN+rVV10": 29.0, "PBEsol": 28.8, "LDA": 26.9}, {"member": "n = 4 in 8 formula units, Sr₄Ba₄Ti₈O₂₄", "note": "As the cell repeats, its added Ba atoms form an endless network of sites under 4 Å apart. By formal charges, its ions' shifts give a polarisation in µC/cm² of 42.2 in r²SCAN+rVV10, 47.6 in PBEsol and 41.8 in the LDA. Its own record lists a doubt.", "r²SCAN+rVV10": 52.1, "PBEsol": 53.7, "LDA": 47.4}], "agreement": {"margin": 0.5, "all methods": {"on_each_member's_sign": {"agree": 3, "disagree": 0}, "on_each_pair's_order": {"agree": 3, "disagree": 0}}, "PBEsol against r²SCAN+rVV10": {"on_each_member's_sign": {"agree": 3, "disagree": 0}, "on_each_pair's_order": {"agree": 3, "disagree": 0}, "mean_difference": 1.13, "mean_absolute_difference_as_percent_of_the_mean_size": 3.7, "mean_absolute_difference_in_changes_between_members_as_percent_of_their_mean_size": 7.0}, "LDA against r²SCAN+rVV10": {"on_each_member's_sign": {"agree": 3, "disagree": 0}, "on_each_pair's_order": {"agree": 3, "disagree": 0}, "mean_difference": -4.0, "mean_absolute_difference_as_percent_of_the_mean_size": 11.8, "mean_absolute_difference_in_changes_between_members_as_percent_of_their_mean_size": 9.9}}}, {"quantity": "1000 over the mean static permittivity", "methods_and_checks": [{"for": ["n = 0"], "about": "DFT in VASP at 0 K, in small ordered cells, from structures that the learned potential PET-MAD proposed. Each functional has its own relaxations. A ferroelectric cell's permittivity is that of one frozen domain. So a dopant or strain that makes it more polar can lower it here, and yet raise it at room temperature, by bringing the Curie point nearer. No such permittivity has a check against measurements. Of the checks against measurements that bear on such cells, r²SCAN+rVV10 passed 2 and missed 3, as the members' records say. Undoped SrTiO₃ is slightly ferroelectric here in r²SCAN+rVV10 and PBEsol, but not in the LDA, so a change that undoes this can raise its permittivity. The real crystal isn't polar even when cold, because of its ions' quantum motion, which is left out here."}, {"for": ["n = 1 in 4 formula units, Sr₃BaTi₄O₁₂", "n = 4 in 8 formula units, Sr₄Ba₄Ti₈O₂₄"], "about": "DFT in VASP at 0 K, in small ordered cells, from structures that the learned potential PET-MAD proposed. Each functional has its own relaxations. A ferroelectric cell's permittivity is that of one frozen domain. So a dopant or strain that makes it more polar can lower it here, and yet raise it at room temperature, by bringing the Curie point nearer. No such permittivity has a check against measurements. Of the checks against measurements that bear on such cells, r²SCAN+rVV10 passed 2 and missed 4, as the members' records say. It missed the check of changes with doping and alloying. A doped cell is one arrangement in one shape of cell, either of which can decide the sign of a change. Undoped SrTiO₃ is slightly ferroelectric here in r²SCAN+rVV10 and PBEsol, but not in the LDA, so a change that undoes this can raise its permittivity. The real crystal isn't polar even when cold, because of its ions' quantum motion, which is left out here."}], "members": [{"member": "n = 0", "note": "By formal charges, its ions' shifts give a polarisation in µC/cm² of 17.2 in r²SCAN+rVV10, 18.5 in PBEsol and 14.1 in the LDA. Its own record lists a doubt.", "r²SCAN+rVV10": 13.1, "PBEsol": 12.5, "LDA": 13.2}, {"member": "n = 1 in 4 formula units, Sr₃BaTi₄O₁₂", "note": "By formal charges, its ions' shifts give a polarisation in µC/cm² of 27.4 in r²SCAN+rVV10, 27.8 in PBEsol and 22.8 in the LDA. Its own record lists a doubt.", "r²SCAN+rVV10": 17.4, "PBEsol": 15.5, "LDA": 17.6}, {"member": "n = 4 in 8 formula units, Sr₄Ba₄Ti₈O₂₄", "note": "As the cell repeats, its added Ba atoms form an endless network of sites under 4 Å apart. By formal charges, its ions' shifts give a polarisation in µC/cm² of 42.2 in r²SCAN+rVV10, 47.6 in PBEsol and 41.8 in the LDA. Its own record lists a doubt.", "r²SCAN+rVV10": 26.6, "PBEsol": 27.0, "LDA": 27.5}], "agreement": {"margin": 0.4, "all methods": {"on_each_member's_sign": {"agree": 3, "disagree": 0}, "on_each_pair's_order": {"agree": 3, "disagree": 0}}, "PBEsol against r²SCAN+rVV10": {"on_each_member's_sign": {"agree": 3, "disagree": 0}, "on_each_pair's_order": {"agree": 3, "disagree": 0}, "mean_difference": -0.7, "mean_absolute_difference_as_percent_of_the_mean_size": 5.1, "mean_absolute_difference_in_changes_between_members_as_percent_of_their_mean_size": 17.0}, "LDA against r²SCAN+rVV10": {"on_each_member's_sign": {"agree": 3, "disagree": 0}, "on_each_pair's_order": {"agree": 3, "disagree": 0}, "mean_difference": 0.4, "mean_absolute_difference_as_percent_of_the_mean_size": 2.1, "mean_absolute_difference_in_changes_between_members_as_percent_of_their_mean_size": 5.9}}}, {"quantity": "the permittivity between fields of ±1 MV/cm normal to the film", "methods_and_checks": [{"for": ["n = 0"], "about": "DFT in VASP at 0 K, in small ordered cells, from structures that the learned potential PET-MAD proposed. Each functional has its own relaxations. Of the checks against measurements that bear on such cells, r²SCAN+rVV10 passed none and missed 1, as the members' records say."}, {"for": ["n = 1 in 4 formula units, Sr₃BaTi₄O₁₂", "n = 4 in 8 formula units, Sr₄Ba₄Ti₈O₂₄"], "about": "DFT in VASP at 0 K, in small ordered cells, from structures that the learned potential PET-MAD proposed. Each functional has its own relaxations. Of the checks against measurements that bear on such cells, r²SCAN+rVV10 passed none and missed 1, as the members' records say. A doped cell is one arrangement in one shape of cell, either of which can decide the sign of a change."}], "members": [{"member": "n = 0", "note": "The field switches it in the LDA. Its own record lists a doubt.", "r²SCAN+rVV10": 51.0, "PBEsol": 45.1, "LDA": 295.0}, {"member": "n = 1 in 4 formula units, Sr₃BaTi₄O₁₂", "note": "Its own record lists a doubt.", "r²SCAN+rVV10": 34.5, "PBEsol": 35.1, "LDA": 37.4}, {"member": "n = 4 in 8 formula units, Sr₄Ba₄Ti₈O₂₄", "note": "As the cell repeats, its added Ba atoms form an endless network of sites under 4 Å apart. Its own record lists a doubt.", "r²SCAN+rVV10": 19.2, "PBEsol": 18.6, "LDA": 21.2}], "agreement": {"margin": 1.4, "all methods": {"on_each_member's_sign": {"agree": 3, "disagree": 0}, "on_each_pair's_order": {"agree": 3, "disagree": 0}}, "PBEsol against r²SCAN+rVV10": {"on_each_member's_sign": {"agree": 3, "disagree": 0}, "on_each_pair's_order": {"agree": 3, "disagree": 0}, "mean_difference": -1.97, "mean_absolute_difference_as_percent_of_the_mean_size": 6.8, "mean_absolute_difference_in_changes_between_members_as_percent_of_their_mean_size": 20.4}, "LDA against r²SCAN+rVV10": {"on_each_member's_sign": {"agree": 3, "disagree": 0}, "on_each_pair's_order": {"agree": 3, "disagree": 0}, "mean_difference": 83.0, "mean_absolute_difference_as_percent_of_the_mean_size": 237.7, "mean_absolute_difference_in_changes_between_members_as_percent_of_their_mean_size": 761.0}}}, {"quantity": "the gap, in eV", "methods_and_checks": [{"for": ["n = 0"], "about": "DFT in VASP at 0 K, in small ordered cells, from structures that the learned potential PET-MAD proposed. Each functional has its own relaxations, but for the hybrids and any G₀W₀, which are on the r²SCAN+rVV10 structures. Of the checks against measurements that bear on such cells, HSE06 passed 1 and missed none, as the members' records say."}, {"for": ["n = 1 in 4 formula units, Sr₃BaTi₄O₁₂", "n = 4 in 8 formula units, Sr₄Ba₄Ti₈O₂₄"], "about": "DFT in VASP at 0 K, in small ordered cells, from structures that the learned potential PET-MAD proposed. Each functional has its own relaxations, but for the hybrids and any G₀W₀, which are on the r²SCAN+rVV10 structures. Of the checks against measurements that bear on such cells, HSE06 passed 1 and missed none, as the members' records say. A doped cell is one arrangement in one shape of cell, either of which can decide the sign of a change."}], "members": [{"member": "n = 0", "note": "Its own record lists a doubt.", "r²SCAN+rVV10": 2.6, "PBEsol": 2.23, "LDA": 2.27, "HSE06": 3.74, "dielectric-dependent hybrid": 3.71}, {"member": "n = 1 in 4 formula units, Sr₃BaTi₄O₁₂", "note": "Its own record lists a doubt.", "r²SCAN+rVV10": 2.47, "PBEsol": 2.1, "LDA": 2.13, "HSE06": 3.61, "dielectric-dependent hybrid": 3.62}, {"member": "n = 4 in 8 formula units, Sr₄Ba₄Ti₈O₂₄", "note": "As the cell repeats, its added Ba atoms form an endless network of sites under 4 Å apart. Its own record lists a doubt.", "r²SCAN+rVV10": 2.37, "PBEsol": 1.97, "LDA": 1.94, "HSE06": 3.53, "dielectric-dependent hybrid": 3.59}], "agreement": {"margin": 0.02, "all methods": {"on_each_member's_sign": {"agree": 3, "disagree": 0}, "on_each_pair's_order": {"agree": 3, "disagree": 0}}, "PBEsol against r²SCAN+rVV10": {"on_each_member's_sign": {"agree": 3, "disagree": 0}, "on_each_pair's_order": {"agree": 3, "disagree": 0}, "mean_difference": -0.38, "mean_absolute_difference_as_percent_of_the_mean_size": 15.3, "mean_absolute_difference_in_changes_between_members_as_percent_of_their_mean_size": 13.0}, "LDA against r²SCAN+rVV10": {"on_each_member's_sign": {"agree": 3, "disagree": 0}, "on_each_pair's_order": {"agree": 3, "disagree": 0}, "mean_difference": -0.367, "mean_absolute_difference_as_percent_of_the_mean_size": 14.8, "mean_absolute_difference_in_changes_between_members_as_percent_of_their_mean_size": 43.5}, "HSE06 against r²SCAN+rVV10": {"on_each_member's_sign": {"agree": 3, "disagree": 0}, "on_each_pair's_order": {"agree": 3, "disagree": 0}, "mean_difference": 1.15, "mean_absolute_difference_as_percent_of_the_mean_size": 46.2, "mean_absolute_difference_in_changes_between_members_as_percent_of_their_mean_size": 8.7}, "dielectric-dependent hybrid against r²SCAN+rVV10": {"on_each_member's_sign": {"agree": 3, "disagree": 0}, "on_each_pair's_order": {"agree": 3, "disagree": 0}, "mean_difference": 1.16, "mean_absolute_difference_as_percent_of_the_mean_size": 46.8, "mean_absolute_difference_in_changes_between_members_as_percent_of_their_mean_size": 47.8}}}]}